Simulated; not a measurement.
{"formula": "C4H8CdCl2N8", "space_group": "P2_1/c", "property": "electric field gradients and quadrupole couplings", "method": {"name": "r²SCAN+rVV10", "program": "dft", "known_error": "In our tests on 74 crystals, 83 quadrupole couplings of various elements lay typically 10% from the measured ones, and within 25% four times in five, though small ones can be far off."}, "notes": ["The gradients are for atoms at rest. Vzz is the tensor's principal value of largest size. A coupling is the size of eQVzz/h, for the isotope's tabulated quadrupole moment Q (Stone, IAEA, INDC(NDS)-0833, 2021). A site's number counts its element's sites in the structure's order.", "Our tests had no ²H, and no ¹⁴N in a molecule. Where water or a CH₃, NH₃ or NH₄ group turns, a measured coupling is an average, and can be far smaller.", "The remaining notes are on the crystal's structure and ground state.", "The gap in r²SCAN+rVV10 is typically 20 to 30% too narrow, by our tests."], "caution": "Some of these results are doubtful; see the notes after them.", "structure": {"cell": {"a": 3.719, "b": 8.299, "c": 17.045, "beta": 100.04}, "sites": [["Cd", "2a", 0, 0, 0], ["C", "4e", 0.0055, -0.0156, 0.1921], ["C", "4e", 0.1967, 0.015, 0.6875], ["N", "4e", 0.0484, 0.5577, 0.2448], ["N", "4e", 0.0828, 0.567, 0.6329], ["N", "4e", 0.2319, 0.5729, 0.1242], ["N", "4e", 0.3088, 0.1674, 0.6929], ["H", "4e", 0.1769, 0.6928, 0.1237], ["H", "4e", 0.2251, 0.2406, 0.7339], ["H", "4e", 0.3491, 0.5266, 0.0801], ["H", "4e", 0.3931, 0.2199, 0.6453], ["Cl", "4e", 0.4782, 0.7221, 0.4754]], "relaxed_in": "r²SCAN+rVV10", "starting_structure": "a measured one from the Crystallography Open Database"}, "values": {"sites": {"Cd": {"Vzz_1e21_V_per_m2": -5.56, "asymmetry": 0.2}, "C1": {"Vzz_1e21_V_per_m2": -3.37, "asymmetry": 0.23}, "C2": {"Vzz_1e21_V_per_m2": 2.59, "asymmetry": 0.23}, "N1": {"Vzz_1e21_V_per_m2": 7.51, "asymmetry": 0.07, "isotope": "14N", "quadrupole_coupling_size_MHz": 3.71, "highest_NQR_line_MHz": 2.85}, "N2": {"Vzz_1e21_V_per_m2": 2.73, "asymmetry": 0.94, "isotope": "14N", "quadrupole_coupling_size_MHz": 1.35, "highest_NQR_line_MHz": 1.33}, "N3": {"Vzz_1e21_V_per_m2": -7.71, "asymmetry": 0.32, "isotope": "14N", "quadrupole_coupling_size_MHz": 3.81, "highest_NQR_line_MHz": 3.16}, "N4": {"Vzz_1e21_V_per_m2": -7.61, "asymmetry": 0.38, "isotope": "14N", "quadrupole_coupling_size_MHz": 3.76, "highest_NQR_line_MHz": 3.17}, "H1": {"Vzz_1e21_V_per_m2": 3.3, "asymmetry": 0.18, "isotope": "2H", "quadrupole_coupling_size_MHz": 0.228, "highest_NQR_line_MHz": 0.181}, "H2": {"Vzz_1e21_V_per_m2": 3.29, "asymmetry": 0.21, "isotope": "2H", "quadrupole_coupling_size_MHz": 0.227, "highest_NQR_line_MHz": 0.182}, "H3": {"Vzz_1e21_V_per_m2": 3.68, "asymmetry": 0.17, "isotope": "2H", "quadrupole_coupling_size_MHz": 0.254, "highest_NQR_line_MHz": 0.201}, "H4": {"Vzz_1e21_V_per_m2": 3.26, "asymmetry": 0.19, "isotope": "2H", "quadrupole_coupling_size_MHz": 0.226, "highest_NQR_line_MHz": 0.18}, "Cl": {"Vzz_1e21_V_per_m2": -6.38, "asymmetry": 0.29, "Vzz_axis": "at 39° to the line to its nearest atom, an H", "isotope": "35Cl", "quadrupole_coupling_size_MHz": 12.6, "highest_NQR_line_MHz": 6.39}}}, "ground_state": {"method": "r²SCAN+rVV10", "program": "dft", "energy_above_hull_meV_per_atom": 93, "magnetic_order": "none"}, "notes_on_the_results": {"notes": ["By Löwdin's projections, Cl's p orbital along the axis of Vzz holds 1.95 electrons, and the two across it 1.88 each on average. These counts move charge from anions to cations, so they compare only between sites with like neighbours, and to about 0.03 electron. In our tests an imbalance of under 0.2 electron followed the gradient poorly.", "Where the asymmetry is near 1, Vzz's sign and axis say little."]}, "run_times": {"this_property": ["r²SCAN+rVV10 single point with electric field gradients (46 atoms, 80 k-points): 17 s on 16 vCPUs (AMD EPYC).", "r²SCAN+rVV10 single point (46 atoms, 80 k-points): 34 s on 16 vCPUs (AMD EPYC).", "Together these used 14 vCPU-minutes."]}}